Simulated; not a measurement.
{"formula": "LaVSe3", "space_group": "Pnma", "property": "band gap", "method": {"name": "HSE06, without phonons or spin–orbit coupling", "program": "dft", "known_error": "In our tests on 44 magnetic insulators of 3d metals, HSE06 missed the measured gap, mostly an edge of absorption, by 0.7 eV on average, and was usually too wide."}, "notes": ["The least direct gap is taken within one spin.", "HSE06 can open a false gap in a magnetic chalcogenide, pnictide or intermetallic compound of V, Cr, Fe, Co or Ni that is really a metal, or make a real gap far too wide: in one of our tests three times the measured one.", "The remaining notes are on the crystal's structure and ground state.", "r²SCAN can choose the wrong magnetic order, or give one to a crystal that really has none."], "caution": "Some of these results are doubtful; see the notes after them.", "structure": {"cell": {"a": 8.188, "b": 3.991, "c": 13.957}, "sites": [["La", "4c", 0.0847, 0.25, 0.1682], ["V", "4c", 0.361, 0.25, 0.9557], ["Se", "4c", 0.2022, 0.25, 0.7919], ["Se", "4c", 0.3336, 0.25, 0.5049], ["Se", "4c", 0.477, 0.25, 0.1149]], "relaxed_in": "r²SCAN", "starting_structure": "a calculated one from the Open Quantum Materials Database"}, "values": {"band_gap_eV": 0.68, "gap_type": "between opposite spins", "valence_top_at": "Γ", "conduction_bottom_at": "Γ", "least_direct_gap_eV": 0.7, "least_direct_gap_at": "Γ"}, "ground_state": {"method": "r²SCAN", "program": "dft", "energy_above_hull_meV_per_atom": 11, "band_gap_eV": 0.15, "magnetic_order": "ferromagnetic", "kind_of_order_is_decided_in_this_method": false}, "notes_on_the_results": {"notes": ["The valence top is in the majority spin, and the conduction bottom in the other.", "HSE06's state is the lower of two that were found with the d or f orbitals filled differently, by 6 meV per atom.", "The remaining notes are on the crystal's structure and ground state.", "The magnetic order is undecided, since the lowest states are too close to rank with confidence.", "The gap depends on the order: in r²SCAN and on the same k-points, another state, with opposed spins and no net moment, has a gap that is 0.28 eV wider.", "Calculated moments can open a gap as narrow as this crystal's in one that is really a metal, as r²SCAN's do in TaSe₂, though a real gap may also be wider."]}, "run_times": {"this_property": ["HSE06 single point with band energies, 3 runs (20 atoms, 24 k-points, spin-polarised): from 2.0 min (bands at 5 k-points) to 2.5 min (bands at 10 k-points) on 32 vCPUs (AMD EPYC), summing to 6.7 min.", "PBEsol+U single point, 6 runs (20 atoms, 6 k-points, spin-polarised): 13 to 30 s each on 4 vCPUs (AMD EPYC), summing to 1.9 min.", "PBEsol+U search for the lowest filling of the orbitals (20 atoms, 6 k-points, spin-polarised, light settings): 6.1 min on 4 vCPUs (AMD EPYC).", "Together these used 4.1 vCPU-hours."]}}